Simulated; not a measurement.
{"formula": "K6BaO4", "space_group": "P6_3mc", "property": "refractive index and optical absorption", "method": {"name": "r²SCAN by independent particles, moved to HSE06's gap, without excitons, local fields, phonons or spin–orbit coupling", "program": "dft", "known_error": "In our tests on 54 crystals with direct gaps over 1.2 eV, it missed the refractive index measured below the gap by 3% on average, while Abbe numbers were about a quarter too high, and absorption near the edge was often only half the measured."}, "notes": ["The onsets share the error of HSE06's gap. In our tests on 150 semiconductors to which it gave 1 to 4 eV, HSE06 missed the measured gap by 0.3 eV on average, and was up to about 1 eV too narrow in ionic ones.", "The remaining notes are on the crystal's structure and ground state.", "The gap in r²SCAN is typically 20 to 30% too narrow, by our tests."], "structure": {"cell": {"a": 9.074, "c": 6.768}, "sites": [["K", "6c", 0.1358, 0.8642, 0], ["K", "6c", 0.461, 0.539, 0.3282], ["Ba", "2b", "1/3", "2/3", 0.7287], ["O", "2b", "1/3", "2/3", 0.0926], ["O", "6c", 0.1833, 0.8167, 0.6028]], "relaxed_in": "r²SCAN", "starting_structure": "a guess, made by putting other elements into another crystal's structure, and relaxing or resizing it with learned potentials"}, "values": {"refractive_index_at_long_wavelengths": 1.73, "electronic_permittivity": 3.01, "refractive_index_at_589_nm": 1.78, "birefringence_at_long_wavelengths": 0.001, "birefringence_at_589_nm": 0.001, "abbe_number": 20, "onset_of_direct_absorption_at_1_per_μm_eV": 3.53, "onset_above_band_gap_eV": 0.39, "onset_of_direct_absorption_at_10_per_μm_eV": 4.09, "direct_absorption_at_589_nm_per_μm": 0, "efficiency_of_an_ideal_solar_cell_0.5_μm_thick_by_direct_absorption_percent": 1.2}, "ground_state": {"method": "r²SCAN", "program": "dft", "energy_above_hull_meV_per_atom": 32, "magnetic_order": "none"}, "notes_on_the_results": {"notes": ["Every transition is moved up by 0.84 eV, which makes the least direct gap 3.27 eV, as in HSE06. The band gap in HSE06 is 3.14 eV, and without phonons nothing is absorbed between the two.", "The transition across r²SCAN's least direct gap, at Γ, is weak: its Kane energy 2|p|²/m is 0.02 eV, as a mean over polarisations (0.02 across c and 0.00 along c). That is summed over the 3 transitions within about 0.03 eV of the lowest. The first transition at that point whose mean Kane energy is 1 eV or more lies 0.54 eV higher.", "Some polarisation reaches 1 per μm at 3.46 eV, and at 3.57 eV all of them do, a spread of 0.11 eV. By axis, it is first reached at 3.57 eV across c and 3.46 eV along c.", "Up to 10 eV, the mean ε₂, smoothed by 0.1 eV, has peaks of 1.0 at 4.3 eV, 4.6 at 6.6 eV and 2.8 at 8.2 eV.", "Sunlight (AM1.5G) offers 1.2 mA/cm² above the band gap of 3.14 eV, of which a film 500 nm thick on a mirror, with no reflection at its front, absorbs 0.5 by direct transitions. With only the radiative loss of a perfect absorber with that gap, a film's efficiency would be 1.2%.", "The remaining notes are on the crystal's structure and ground state.", "Another structure of this formula, one built by analogy in space group P4_2/nmc, lies 32 meV per atom below the crystal."]}, "run_times": {"this_property": ["HSE06 single point with band energies (22 atoms, 36 k-points, bands at 2 k-points): 80 s on 16 vCPUs (Intel Xeon).", "r²SCAN single point with independent-particle optics (22 atoms, 36 k-points, 189 bands, k·p interpolation between the k-points): 2.0 min on 4 vCPUs (Intel Xeon).", "r²SCAN single point with independent-particle optics (22 atoms, 36 k-points, 1 k-point for the optics, 47 empty bands): 51 s on 4 vCPUs (Intel Xeon).", "Together these used 33 vCPU-minutes."]}}